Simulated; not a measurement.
{"formula": "Ir3Au2In8", "space_group": "Cmmm", "property": "Mössbauer parameters", "of": {"nucleus": "197Au"}, "method": {"name": "r²SCAN", "program": "dft", "known_error": "Those of linear gold(I) were 11 to 38% too small, and those of square-planar gold(III) up to 1.9 mm/s off, most of all where the measured one is near zero."}, "notes": ["Spin–orbit coupling is left out, which can move the gradients at and beside Ir, Au and In. In our tests it moved some heavy elements' by next to nothing, and Bi's in Bi₂Se₃ by over half.", "The line was fitted to shifts from −1.47 to +2.45 mm/s, so one outside that range may be further off."], "structure": {"cell": {"a": 9.082, "b": 13.139, "c": 4.539}, "sites": [["Ir", "2a", 0, 0, 0], ["Ir", "4h", 0.2418, 0, 0.5], ["Au", "4i", 0, 0.2529, 0], ["In", "4j", 0, 0.1267, 0.5], ["In", "4j", 0, 0.3858, 0.5], ["In", "8p", 0.244, 0.3804, 0]], "relaxed_in": "r²SCAN", "starting_structure": "a calculated one from the Alexandria database"}, "values": {"sites": {"Au": {"isomer_shift_mm_per_s": null, "quadrupole_splitting_mm_per_s": 0.44, "Vzz_1e21_V_per_m2": 4.18, "asymmetry": 0.06, "Vzz_axis": "along b"}}}, "ground_state": {"method": "r²SCAN", "program": "dft", "energy_above_hull_meV_per_atom": 29, "magnetic_order": "none"}, "notes_on_the_results": {"notes": ["The parameters are for atoms at rest. Velocities are for the γ ray of 77.3 keV. The splitting has the sign of eQVzz, for the ground level's tabulated quadrupole moment Q of +547 mb (Stone, IAEA, INDC(NDS)-0833, 2021).", "At Au the isomer shift comes out as +4.21 mm/s.", "At Au, a coarser mesh of k-points changes the quadrupole splitting by 0.04 mm/s.", "By Löwdin's projections in the DFT code, Au's d orbitals hold 9.61 electrons, and dxy + dx²−y² − (dxz + dyz)/2 − dz² is 0.00, with z along the axis of Vzz. These counts move charge from anions to cations, so they compare only between sites with like neighbours, and to about 0.03 electron. A positive imbalance makes Vzz more positive, but uneven p orbitals, which aren't counted, often outweigh it.", "The isomer shift is against a source in Pt, from the density at the nucleus by a straight line that is fitted to the measured shifts of 12 sites. It misses those by nearly a fifth of their range, so the shift isn't given as a value."]}, "run_times": {"this_property": ["r²SCAN single point with electric field gradients (13 atoms, 686 k-points): 38 s on 4 vCPUs (Intel Xeon).", "r²SCAN single point with electric field gradients on a coarser k-mesh as a check (13 atoms, 336 k-points): 58 s on 4 vCPUs (Intel Xeon).", "r²SCAN single point (13 atoms, 336 k-points): 27 s on 16 vCPUs (Intel Xeon).", "Together these used 14 vCPU-minutes."]}}